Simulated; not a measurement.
{"defect": "one of the stack's own Ge–Ge bonds", "place": "1.1 Å into the Ge from interface 1, Ge(001) under GeO₂", "stack": "GeO₂ on Ge(001)", "series": ["the bonds between two cations or two anions in one stack, in a stack of GeO₂ on Ge(001)"], "model": "The clean cell has 193 atoms and is 11.4 × 11.4 Å in the plane. It repeats 18 Å of Ge and 11 Å of amorphous GeO₂, with no vacuum. In the plane the Ge has r²SCAN's lattice constant (a = 5.677 Å). The film is one small, fully bonded network of about 3.6 g/cm³, which stands in for the glass. The channel's atoms with one, two and three bonds to O number 4, 4 and 0 at interface 1, and 1, 4 and 3 at interface 2. The cell is one of 48 networks that were annealed by switching bonds under a model of springs, with six H atoms on chosen sorts of site. The learned potential PET-MAD relaxed the lowest, and r²SCAN chose among eight for a low energy, a clean gap, a small field in the channel and a usual density. The cell was aged until 47 anneals and pushes with PET-MAD proposed nothing that r²SCAN put 0.01 eV lower. r²SCAN then relaxed its atoms and its period. A real interface has many local structures, and this is only one.", "method": "Plane-wave PAW DFT in our DFT code, with waves that fade out about a cutoff of 510 eV and end at 561, the one k-point (¼, ¼, ¼) and 0.01 eV of Gaussian smearing. The meta-GGA r²SCAN and the screened hybrid HSE06 each relaxed all the atoms, at a fixed lattice. The learned potential PET-MAD, which knows no charge, relaxed 44 starts near this site and proposed 12 forms. Rough neutral single points, and then the relaxed states' orbitals, suggested which charges could be stable with the Fermi level between about -1.6 and 1.6 eV on HSE06's scale below. No charge past ±4 was tried, nor past ±2 in a cell that differs from the clean one only by an O atom or an added H. r²SCAN relaxed the likeliest forms, and some that were built by rule, with the charge +2, +1 or 0. In each charge that it held, it also relaxed any new form among the lowest two that another learned potential found from those forms and 32 or more distortions. That search had two rounds, whose starts and forms are counted together, repeats included. The second had more and other distortions, and handed up to twice as many forms to r²SCAN. HSE06 relaxed the lowest of them and further starts, with the charge 0. Each charge's lowest state was then solved again, in every functional, with a free spin and a search for lower electronic states. A charge counts only if it stays at the defect. Its periodic images are removed by this study's own solution of Komsa and Pasquarello's model, with a Gaussian charge and a fitted dipole between layers of calculated permittivity, lined up at the far atoms. As a check, HSE06 relaxed each state again in a cell of twice the area, without that search. A layer's band edges are calculated apart, in the same functional on a k-mesh, and lined up by the potential at its inner atoms. They are the bulk material's, and lack a thin layer's confinement, though a monolayer's are those of the lone sheet. A crystal's have r²SCAN's shift from spin–orbit coupling, which nothing else has, and a glass's lie in the tails of its bands. No energy has vibrations or temperature.", "known_errors": "Against 10 measured levels of dangling bonds at Si and SiC under SiO₂, HSE06 was 0.58 eV off on average (28% of the gap). That failed our check, as it did no better between like cases than predicting no change. On Si its +1/0 levels were on average 0.31 eV too low (28%), and its 0/−1 levels 0.13 eV too high (12%). On SiC those of a C adatom over a second-layer C, which may not be the measured centre, were 2.01 eV too high (62%). Against 46 measured levels of main-group defects in bulk crystals, placed in the middle of such stacks' channels, HSE06 gave a value for 43, and was 0.13 eV off on average (7% of the gap). That missed our marks, but beat predicting no change between like cases. Against 24 measured levels of transition metals placed likewise, HSE06 was 0.18 eV off on average (13% of the gap). That passed our check. Against 9 measured levels in insulators, which are less surely assigned, HSE06 gave a value for 7, and was 0.54 eV off on average (8% of the insulator's calculated gap), mostly too low. That missed our marks, but beat predicting no change between like cases. Against 36 measured valence offsets at insulators, HSE06 was 0.73 eV off on average (36% of their size), mostly too low. That missed our marks, but beat predicting no change between like cases. HSE06's isotropic hyperfine couplings were a median of 22% from 9 measured ones. That missed our marks, but beat predicting no change between like cases. This stack's HSE06 barrier for holes from Ge into amorphous GeO₂, as a mean over its interfaces, is 0.64 eV (16%) under the median of 3 laboratories' measurements, which span 0.9 eV. A 4×4 k-mesh moved r²SCAN's formation energies of seven defects by up to 0.03 eV (about 1%) in a stack on Si that is 12 Å wide, and a Si vacancy's by 0.18 eV (about 5%) in one of 11 Å. The search for forms had one round unless the method says two, and it can miss a lower one, above all in a glass. After one round, a harder search put some charge over 0.1 eV lower in r²SCAN in 18 of 70 random defects, by 0.55 eV on average (19% of those formation energies) and up to 1.3. After two, a third round did so in 8 of 50 others, by 0.47 eV on average (23% of those formation energies) and up to 1.0. A state with fewer than two unpaired electrons had our DFT code's light search for lower electronic states, and its standard one lowered none of 180 such states. In 139 defects, VASP's r²SCAN levels on the same structures differed by 0.02 eV on average (0.8% of the first layer's HSE06 gap).", "notes": ["The clean stack has this site as it stands, so the formation energies are only those of charging or reshaping it.", "Other charges were tried only in r²SCAN, which gave none that HSE06 took up. This cell can't show a shallow level."], "conventions": "Edges, levels and orbitals count from each functional's own valence edge of Ge, where that layer comes nearest to the defect. A formation energy has the Fermi level there. Atoms keep their numbers in the clean stack. The near atoms' places count from the defect's centre, with z across the layers. Each is at its periodic image nearest that, so a bond may cross the cell's edge. An IAO charge is an atom's charge in our DFT code's intrinsic atomic orbitals.", "the_site_in_the_clean_stack_in_HSE06": {"atoms": [{"atom": "Ge89", "bonds_angstrom": ["O 1.785", "Ge 2.424", "Ge 2.460", "Ge 2.509"], "bond_angles_degrees": [100.8, 104.0, 106.2, 109.0, 111.3, 124.4], "iao_charge": 0.46}, {"atom": "Ge96", "bonds_angstrom": ["O 1.780", "Ge 2.420", "Ge 2.441", "Ge 2.509"], "bond_angles_degrees": [100.0, 106.4, 106.5, 109.4, 114.4, 119.0], "iao_charge": 0.45}]}, "band_edges_eV": {"HSE06": {"Ge": {"valence": 0.0, "conduction": 0.67}, "amorphous GeO₂": {"valence": -3.55, "conduction": 1.64}}, "HISS": {"Ge": {"valence": 0.0, "conduction": 0.93}, "amorphous GeO₂": {"valence": -4.05, "conduction": 2.23}}, "TASK": {"Ge": {"valence": 0.0, "conduction": 0.73}, "amorphous GeO₂": {"valence": -3.13, "conduction": 2.1}}, "r²SCAN": {"Ge": {"valence": 0.0, "conduction": 0.26}, "amorphous GeO₂": {"valence": -2.88, "conduction": 1.06}}, "G₀W₀ from HSE06, in the bulk crystal, on HSE06's scale, with no like correction to the defect's levels": {"known_error": "G₀W₀'s edges aren't shown to be better than the hybrids'.", "Ge": {"valence": -0.51, "conduction": 0.27}}}, "lowest held charges as the Fermi level rises through the gap of Ge": {"HSE06": ["0"], "HISS": ["0"], "TASK": ["0"], "r²SCAN": ["0"]}, "charge_states": [{"charge": "0", "formation_energy_eV": {"HSE06": 0.0, "HISS": 0.0, "r²SCAN": 0.0}, "in_HSE06": {"net_spin_moment_mu_B": 0, "atoms": [{"atom": "Ge89", "bonds_angstrom": {"O192": 1.785, "Ge86": 2.424, "Ge83": 2.46, "Ge96": 2.509}, "bond_angles_degrees": [100.8, 104.0, 106.2, 109.0, 111.3, 124.4], "iao_charge": 0.46, "iao_charge_in_the_clean_stack": 0.46}, {"atom": "Ge96", "bonds_angstrom": {"O150": 1.779, "Ge87": 2.42, "Ge88": 2.441, "Ge89": 2.509}, "bond_angles_degrees": [100.0, 106.4, 106.5, 109.4, 114.4, 119.0], "iao_charge": 0.45, "iao_charge_in_the_clean_stack": 0.45}], "distances_across_the_defect_angstrom": {"Ge89–Ge96": 2.51}, "largest_move_of_a_host_atom_angstrom": {"within 5 Å": 0.01, "beyond": 0.0}, "included_correction_for_periodic_images_eV": 0.0, "near_atoms_angstrom": {"Ge96": [-0.86, -0.91, -0.08], "Ge89": [0.86, 0.91, 0.08], "O150": [-1.6, -1.04, 1.53], "O192": [0.79, 1.63, 1.71], "Ge83": [2.88, -0.09, -0.91], "Ge86": [0.03, 2.75, -1.27], "Ge87": [-2.72, 0.01, -1.33], "Ge88": [0.15, -2.89, -1.09], "Ge75": [1.55, -1.47, -2.52], "Ge78": [-1.41, 1.46, -2.75], "Ge122": [-0.83, -1.47, 3.02], "Ge131": [1.06, 0.92, 3.27], "O156": [0.66, -2.37, 2.7], "O146": [-0.31, -0.02, 3.86], "O141": [2.43, -0.14, 3.04], "H98": [-3.12, 2.12, 1.17], "Ge93": [-4.01, 1.27, 0.26], "O182": [-1.57, 3.66, 1.69], "Ge94": [-1.09, 4.38, 0.14]}}, "change of HSE06's formation energy in a cell of twice the area, eV": 0.0, "higher_forms_without_the_electronic_search": {"HSE06": [{"eV_higher": 0.18, "net_spin_moment_mu_B": 0, "new_bonds_angstrom": {"Ge93–O150": 1.79, "Ge96–Ge122": 2.44, "Ge97–O150": 1.75}, "broken_bonds_angstrom": {"Ge93–Ge97": 3.16, "Ge96–O150": 3.76, "Ge122–O150": 4.06}}], "r²SCAN": [{"eV_higher": 0.16, "net_spin_moment_mu_B": 0, "new_bonds_angstrom": {"Ge93–O150": 1.8, "Ge96–Ge122": 2.44, "Ge97–O150": 1.76}, "broken_bonds_angstrom": {"Ge93–Ge97": 3.15, "Ge96–O150": 3.72, "Ge122–O150": 4.0}}]}}], "charges_tried_and_not_held": {"r²SCAN": {"+2": "a hole lay in the stack's own filled states, wholly or in part", "+1": "a hole lay in the stack's own filled states, wholly or in part"}}, "run_times": ["r²SCAN relaxation in our DFT code, 8 runs (193 atoms): 119 to 732 s each on 16 vCPUs (AMD EPYC, Intel Xeon).", "search of the defect's forms with the learned potential PET-MAD, 2 runs (193 atoms): 108 to 213 s each on 16 vCPUs (Intel Xeon).", "r²SCAN single point with a search for lower states in our DFT code, 2 runs (193 atoms): 159 to 292 s each on 16 vCPUs (AMD EPYC, Intel Xeon).", "r²SCAN rough single points on the proposed forms in our DFT code, 2 runs (193 atoms): 49 to 90 s each on 16 vCPUs (AMD EPYC).", "relaxations with a learned potential, and not DFT, 2 runs (193 atoms): 5 to 8 s each on one shared H100.", "HSE06 relaxation in our DFT code, 3 runs (193 atoms): 305 to 430 s each on 32 vCPUs (AMD EPYC, AMD EPYC 9755, Intel Xeon).", "HSE06 single point with a search for lower states in our DFT code (193 atoms): 48 s on one H200.", "HSE06 single point with a search for lower states in our DFT code (193 atoms): 1,381 s on 32 vCPUs (AMD EPYC 9755).", "HISS single point with a search for lower states in our DFT code (193 atoms): 892 s on 32 vCPUs (AMD EPYC).", "HISS single point with a search for lower states in our DFT code (193 atoms): 60 s on one H200.", "TASK single point with a search for lower states in our DFT code, 2 runs (193 atoms): 150 to 205 s each on 16 vCPUs (AMD EPYC).", "HSE06 relaxation in our DFT code (386 atoms): 55 s on one H200.", "HSE06 relaxation in our DFT code (386 atoms): 996 s on 60 vCPUs (AMD EPYC)."]}